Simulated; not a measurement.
{"formula": "Rb4P21I", "space_group": "Cmcm", "property": "effective masses", "method": {"name": "r²SCAN+rVV10 without spin–orbit coupling or phonons, as the bare bands' conductivity masses, averaged over each edge's carriers at 300 K", "program": "The DFT code and BoltzTraP2 26.3.1", "known_error": "In our tests against HSE06 with spin–orbit coupling, r²SCAN's mean masses were 8% off for the electrons of 12 semiconductors and 13% off for the holes of nine, which were mostly too light."}, "notes": ["A carrier's mass is the harmonic mean over directions.", "The distance to the next band is the least at one k-point, among the states within 0.1 eV of the edge.", "Coordinates of k are in the reciprocal axes of the conventional cell.", "The remaining notes are on the crystal's structure and ground state.", "The gap in r²SCAN+rVV10 is typically 20 to 30% too narrow, by our tests."], "values": {"electron_mass_mₑ": 1.0, "electron_masses_by_direction_mₑ": {"along c": 0.61, "along b": 1.0, "along a": 4.1}, "electron_density_of_states_mass_mₑ": 1.2, "effective_density_of_conduction_states_at_300_K_per_cm3": 3.2e+19, "conduction_bottom_at": "zone-boundary point k = (1, 0, 0)", "distance_to_the_next_conduction_band_eV": 0.29, "hole_mass_mₑ": 2.3, "hole_masses_by_direction_mₑ": {"along c": 1.5, "along b": 2.5, "along a": 4.4}, "hole_density_of_states_mass_mₑ": 2.5, "effective_density_of_valence_states_at_300_K_per_cm3": 1e+20, "valence_top_at": "zone-boundary point k = (0.5, 0.5, 0)", "distance_to_the_next_valence_band_eV": 0.0}, "structure": {"cell": {"a": 22.008, "b": 13.211, "c": 9.796}, "sites": [["Rb", "8e", 0.1204, 0, 0], ["Rb", "8g", 0.0846, 0.3351, 0.25], ["P", "4c", 0, 0.5423, 0.25], ["P", "8f", 0, 0.3512, 0.5858], ["P", "8g", 0.1728, 0.5562, 0.25], ["P", "8g", 0.2202, 0.223, 0.25], ["P", "8g", 0.2301, 0.061, 0.25], ["P", "16h", 0.0743, 0.2427, 0.6345], ["P", "16h", 0.1506, 0.3398, 0.5752], ["P", "16h", 0.2211, 0.2192, 0.5841], ["I", "4c", 0, 0.0906, 0.25]], "relaxed_in": "r²SCAN+rVV10", "starting_structure": "a measured one from the Crystallography Open Database"}, "ground_state": {"method": "r²SCAN+rVV10", "program": "dft", "energy_above_hull_meV_per_atom": 0, "magnetic_order": "none"}, "run_times": {"this_property": ["r²SCAN+rVV10 single point with band energies, 5 runs (52 atoms, 9 k-points): from 20 s (bands at 16 k-points) to 3.0 min (bands at 320 k-points) on 16 vCPUs (AMD EPYC), summing to 9.0 min.", "BoltzTraP2, band interpolation and Boltzmann transport (52 atoms, 8 bands, 310 irreducible k-points): 3 s on 4 vCPUs (AMD EPYC).", "Together these used 2.4 vCPU-hours."]}}